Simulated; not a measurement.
{"formula": "TaRhAuZn", "space_group": "P4mm", "property": "relaxed structure and formation energy", "method": {"name": "r²SCAN", "program": "our DFT code", "known_error": "On alloys and other crystals with few anions or none in our tests, it missed measured formation enthalpies by 0.05 eV per atom and volumes by 1.5% on average. Its competing phases and elements may have used any of our builds. Put on one zero, their energies agreed within 0.13 meV per atom in nine of ten, but about one magnetic run in fifty ended in another state."}, "notes": ["A learned potential took the relaxation's first steps, and DFT finished it. No distortion of lower symmetry was looked for, except any that an order of spins or orbitals brings, so the crystal may be unstable against one.", "The values with spin–orbit coupling rest on a further run, with no atom moved. All the others leave it out. In our tests on six compounds, our DFT code and VASP differed by 0.01 eV per atom on average in the coupling's effect on the formation energy.", "The hull is built from a list of measured and predicted phases of these elements, in the same method. Most of those were relaxed by a learned potential and then loosely by DFT, which in a few left the potential's cell as it was.", "In our tests the cohesive energies of 22 transition metals missed by 0.4 eV per atom on average, and a compound carries its elements' errors in proportion.", "The states at the Fermi level are averaged over about 0.1 eV.", "The formation energy is relative to bcc Ta, fcc Rh, fcc Au and hcp Zn.", "Our list of phases has no other structure of this formula, so none was compared."], "values": {"formation_energy_eV_per_atom": -0.362, "energy_above_hull_meV_per_atom": 61, "cohesive_energy_eV_per_atom": 4.93, "band_gap_eV": 0.0, "states_at_fermi_level_per_eV_per_atom": 0.41, "unenhanced_sommerfeld_coefficient_mJ_per_K2_per_mol_of_atoms": 0.96, "density_g_per_cm3": 14.69, "volume_Å3_per_atom": 15.44, "magnetic_order": "none", "formation_energy_with_spin_orbit_eV_per_atom": -0.372, "band_gap_with_spin_orbit_eV": 0.0, "states_at_fermi_level_with_spin_orbit_per_eV_per_atom": 0.41, "dimensions_of_bonding": 3, "is_polar": true, "nearest_neighbours_Å": {"Rh–Zn": 2.6, "Ta–Rh": 2.73, "Au–Zn": 2.75}, "neighbours": {"Ta": "4 Rh at 2.73 Å, 4 Ta at 2.92 Å and 4 Au at 2.92 Å [cuboctahedron]", "Rh": "4 Zn at 2.60 Å, 4 Ta at 2.73 Å and 4 Rh at 2.92 Å [cuboctahedron]", "Au": "4 Zn at 2.75 Å, 4 Au at 2.92 Å and 4 Ta at 2.92 Å [cuboctahedron]", "Zn": "4 Rh at 2.60 Å, 4 Au at 2.75 Å and 4 Zn at 2.92 Å [cuboctahedron]"}, "shortest_distances_of_other_pairs_Å": {"Ta–Zn": 3.37, "Rh–Au": 3.41}, "lowest_mixture_of_other_formulas": [{"formula": "TaRh2Zn", "space_group": "I4/mmm", "share_of_atoms": 0.5, "formation_energy_eV_per_atom": -0.652, "structure_is_from": "OQMD"}, {"formula": "Ta3Au2", "space_group": "I4/mmm", "share_of_atoms": 0.208, "formation_energy_eV_per_atom": -0.172, "structure_is_by_analogy": true}, {"formula": "Au5Zn3", "space_group": "Ibam", "share_of_atoms": 0.167, "formation_energy_eV_per_atom": -0.192, "structure_is_from": "the Materials Project"}, {"formula": "AuZn", "space_group": "P2_13", "share_of_atoms": 0.125, "formation_energy_eV_per_atom": -0.232, "structure_is_by_analogy": true}], "energy_above_that_mixture_meV_per_atom": 61}, "structure": {"cell": {"a": 2.917, "c": 7.256}, "sites": [["Ta", "1a", 0, 0, 0], ["Rh", "1b", 0.5, 0.5, 0.2455], ["Au", "1b", 0.5, 0.5, 0.7148], ["Zn", "1a", 0, 0, 0.4638]], "relaxed_in": "r²SCAN", "before_relaxation": {"source": "a calculated one from the Alexandria database", "space_group": "P4mm", "cell": {"a": 2.947, "c": 7.326}, "sites": [["Ta", "1a", 0, 0, 0], ["Rh", "1b", 0.5, 0.5, 0.2443], ["Au", "1b", 0.5, 0.5, 0.7181], ["Zn", "1a", 0, 0, 0.4663]]}}, "notes_on_the_results": {"notes": ["The AuZn in the mixture lies 10 meV per atom below a measured form, which is in space group Pm-3m (COD 1510322).", "No lower state came from starting with parallel or opposed spins."]}, "run_times": {"relaxation_and_ground_state": ["The learned potential PET-MAD, first guess at the structure, which DFT may not use (4 atoms): 11 s on 4 vCPUs (Intel Xeon).", "Our DFT code, r²SCAN single point, 10 runs: from 8 s (4 atoms, 486 k-points, light settings) to 29 s (8 atoms, 288 k-points, spin-polarised, light settings) on 4 vCPUs (AMD EPYC), summing to 2.2 min.", "Our DFT code, r²SCAN relaxation (4 atoms, 588 k-points, 5 steps): 14 s on 4 vCPUs (AMD EPYC).", "Our DFT code, r²SCAN relaxation (4 atoms, 3,468 k-points, 5 steps): 15 s on 16 vCPUs (AMD EPYC).", "Our DFT code, r²SCAN single point with band energies (4 atoms, 726 k-points, bands at 325 k-points): 13 s on 4 vCPUs (AMD EPYC).", "Our DFT code, r²SCAN single point with density of states (4 atoms, 2,250 k-points): 26 s on 4 vCPUs (AMD EPYC).", "Our DFT code, r²SCAN+SOC single point with density of states (4 atoms, 2,250 k-points): 26 s on 16 vCPUs (AMD EPYC).", "Together these used 24 vCPU-minutes."]}}